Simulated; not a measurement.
{"formula": "C12H11CdN9O3", "space_group": "C2", "property": "spin–orbit splittings at the band edges", "method": {"name": "r²SCAN with spin–orbit coupling", "program": "dft", "known_error": "In our tests on 11 semiconductors with no atom heavier than tellurium, r²SCAN's split-off energies were typically 5% under the measured ones (in Carrier and Wei, arXiv:cond-mat/0403409), while its gaps are usually too narrow, and its spin splittings have had only one test against measurement (Sakano et al., arXiv:1205.3005)."}, "notes": ["The bands, and so the gap, were made self-consistent with spin–orbit coupling, with no atom moved.", "Coordinates of k are in the reciprocal axes of the conventional cell.", "The remaining notes are on the crystal's structure and ground state.", "The gap in r²SCAN+rVV10 is typically 20 to 30% too narrow, by our tests."], "structure": {"cell": {"a": 24.879, "b": 8.32, "c": 7.912, "beta": 105.01}, "sites": [["Cd", "4c", 0.1324, 0.0049, 0.2117], ["C", "4c", -0.0007, 0.6387, 0.2492], ["C", "4c", 0.0224, 0.4889, 0.2303], ["C", "4c", 0.0292, 0.7771, 0.231], ["C", "4c", 0.0538, 0.6534, 0.7095], ["C", "4c", 0.0672, 0.1322, 0.8167], ["C", "4c", 0.0731, 0.1311, 0.5305], ["C", "4c", 0.0736, 0.4832, 0.1909], ["C", "4c", 0.1003, 0.6263, 0.1746], ["C", "4c", 0.1292, 0.573, 0.6569], ["C", "4c", 0.1715, 0.4582, 0.6334], ["C", "4c", 0.2168, 0.3026, 0.1647], ["C", "4c", 0.2211, 0.8827, 0.9847], ["O", "4c", 0.0841, 0.5179, 0.7047], ["O", "4c", 0.1941, 0.8911, 0.4613], ["O", "4c", 0.2468, 0.1586, 0.6361], ["N", "4c", 0.0498, 0.1631, 0.6531], ["N", "4c", 0.078, 0.7807, 0.6698], ["N", "4c", 0.0764, 0.1161, 0.9686], ["N", "4c", 0.0786, 0.7701, 0.1958], ["N", "4c", 0.0898, 0.1137, 0.4065], ["N", "4c", 0.127, 0.7279, 0.6361], ["N", "4c", 0.1852, 0.869, 0.0537], ["N", "4c", 0.1947, 0.2156, 0.2411], ["N", "4c", 0.2383, 0.4116, 0.0855], ["H", "4c", 0.001, 0.3792, 0.2475], ["H", "4c", 0.0131, 0.8955, 0.2477], ["H", "4c", 0.0923, 0.3692, 0.1733], ["H", "4c", 0.1404, 0.6288, 0.1446], ["H", "4c", 0.1561, 0.3867, 0.5148], ["H", "4c", 0.1711, 0.8398, 0.5311], ["H", "4c", 0.1821, 0.3741, 0.7425], ["H", "4c", 0.2088, 0.5223, 0.6241], ["H", "4c", 0.217, 0.8041, 0.4298], ["H", "4c", 0.2277, 0.0691, 0.5648], ["H", "4c", 0.2417, 0.6155, 0.2467]], "relaxed_in": "r²SCAN+rVV10", "starting_structure": "a measured one from the Crystallography Open Database"}, "values": {"r²SCAN_gap_without_the_coupling_eV": 2.95, "r²SCAN_gap_with_the_coupling_eV": 2.95, "valence_top_at": "zone-boundary point k = (1, 0, −0.5)", "conduction_bottom_at": "Γ", "valence_spin_splitting_meV": 0, "valence_spin_splitting_coefficient_α_eV_Å": "under 0.05", "conduction_spin_splitting_meV": 0, "conduction_spin_splitting_coefficient_α_eV_Å": "under 0.05"}, "ground_state": {"method": "r²SCAN+rVV10", "program": "dft", "energy_above_hull_meV_per_atom": 258, "magnetic_order": "none"}, "notes_on_the_results": {"notes": ["Without the coupling, neither edge is a threefold level that lies clear of the other bands, so no split-off energy is given.", "Spins at the valence edge: the band's two branches lie within 1 meV of each other. Near the zone-boundary point k = (1, 0, −0.5) they have no splitting that is linear in k, or one with a coefficient under 0.05 eV Å. The fit gives about 0.005, which is too small to be resolved here.", "Spins at the conduction edge: the band's two branches lie within 1 meV of each other. Near Γ they have no splitting that is linear in k, or one with a coefficient under 0.05 eV Å.", "The remaining notes are on the crystal's structure and ground state.", "Its volume ends 7% smaller than in the measured structure from which it began. The calculation leaves out thermal and zero-point expansion."]}, "run_times": {"this_property": ["r²SCAN single point, 2 runs (72 atoms): 14 s (15 k-points) and 46 s (60 k-points) on 16 vCPUs (AMD EPYC).", "r²SCAN single point with band energies, 2 runs (72 atoms, 15 k-points): 46 s (bands at 28 k-points) and 59 s (bands at 58 k-points) on 16 vCPUs (AMD EPYC).", "r²SCAN+SOC single point with band energies (72 atoms, 15 k-points, with a search for the band edges over many further k-points): 3.6 min on 16 vCPUs (AMD EPYC).", "Together these used 1.7 vCPU-hours."]}}